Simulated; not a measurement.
{"material": "amorphous SiO₂/largely crystalline HfO₂ with an oxide layer of 75% Gd and 25% In", "family": "dipole layers between amorphous silica and largely crystalline hafnia", "design": {"dopant": "Gd", "codopant": "In", "share": 25}, "added_cations_1e14_per_cm2": {"Gd": 5.44, "In": 1.81}, "method": "Learned potentials made this structure. NEP89 quenched the two films, and PET-MAD relaxed them, and then, with every mass set to 25 u, melted the middle of the stack at 5000 K, held it at 3200 K for 4.5 ps, cooled it to 1400 K in 9 ps and then to 100 K, and relaxed it. r²SCAN in VASP at 420 eV (PAW, Γ point, dipole correction) then relaxed it for up to 12 steps, towards 0.12 eV/Å. Atoms tagged 0 stayed where the potentials put them, and those tagged 2 moved as one body. A threshold shift is the vacuum step of a blank, which is the same stack with a layer of HfO₂, less this stack's. The learned potential is poor for open 4f shells, so it melted Y in place of Gd, and only the DFT relaxation tells the two apart. There Gd is trivalent, with its 4f electrons held in the core, so their levels are left out of the gap. Our DFT code has no PAW file of Eu, Gd or Yb with 4f in the core, so VASP calculated these cells. The undoped ones are our DFT code's.", "check_against_measurements": "This method missed its check: for six elements, differences between mean shifts were 0.32 V off, where 0.25 was allowed and predicting no change gives 0.44. That supports a large change's direction, and not its size. The other quantities are unchecked. Measured with Gd alone, in other stacks: about −0.35 V from a cap of unknown dose, though +0.11 V without the gate's silicon overlayer (Caraveo-Frescas et al., Applied Physics Letters, 2012). No measured shift was compared for In.", "limits": "There is no silicon channel, gate metal or fixed charge, and the layer was put at the interface by hand. The potentials have no explicit long-range electrostatics. PET-MAD's energies favour large dipoles more than r²SCAN's do, so it probably exaggerates differences between layers. The slab's free faces can set its gap. The melt's height is fixed by an assumed volume for each oxide, which the added thickness mostly repeats.", "note": "This is one small glass. Its step scatters from glass to glass by 0.6 to 1.2 V, depending on the layer, so only the mean of many is a prediction. A state's shares are of its weight inside VASP's PAW spheres, and another division would give other shares.", "zero_of_the_shifts": "The blank only adds HfO₂ to HfO₂, which should shift nothing, yet its vacuum step lies 0.26 ± 0.05 V from that of the stack with no layer, for an unknown cause. So the zero of these shifts is unsure by about that much, and those from the blank were mostly more negative than the measured ones.", "threshold_shift_of_all_cells_V": {"mean": -0.324, "standard_error": 0.075, "cells": 127, "mean_from_the_stack_with_no_layer": -0.064}, "r2SCAN": {"vacuum_step_hafnia_less_silica_eV": 0.458, "slab_gap_eV": 2.952, "highest_filled_state_shares": {"Si": 0.0, "O": 0.94, "Hf": 0.06, "Gd": 0.0, "In": 0.0}, "lowest_empty_state_shares": {"Si": 0.07, "O": 0.41, "Hf": 0.04, "Gd": 0.08, "In": 0.4}, "threshold_shift_V": -1.42, "largest_force_left_eV_per_angstrom": 0.2, "dopants": {"Gd": {"effective_coordination_number": 5.15, "oxygen_bond_angstrom": 2.299, "share_of_its_oxygens_on_Si": 0.26, "share_of_its_oxygens_on_Hf": 0.78}, "In": {"effective_coordination_number": 4.69, "oxygen_bond_angstrom": 2.121, "share_of_its_oxygens_on_Si": 0.5, "share_of_its_oxygens_on_Hf": 0.6}}, "Si_O_Si_bridges": 43, "oxygens_on_one_Si": 9, "O_O_bonds": 0}, "structure_from_the_learned_potentials": {"cell_angstrom": [10.5, 10.5, 29.0], "elements": "Si O Si O O Si Si O Si O O O O Si O Si O O O O Si O Si O O Si Si Si O O O O Si O O Si O O O Si O O O Si O Si O O O O O O O Si Si O O O O O O O Si Si Si O Si O O Si O O Hf Hf Hf Hf Hf O O O Hf Hf O Hf Hf O O O O O O Hf O O O O O O Hf Hf O Hf O O O O O O Hf O O O Hf O Hf O Hf Hf O O O O O Hf O Hf O O O O O Hf Hf O Hf Hf O O O O O O O O O Gd O Gd O O Gd O In O O Gd Gd O O O Gd In O O", "tags": "11110010100100000000010111100001010100101010001010110011000111111111001122212222211122112112121211111212111212122212112122121212122112212111212211111111111111111111", "positions_angstrom": [[7.122, 4.789, 9.075], [4.63, 1.748, 12.594], [0.652, 1.925, 11.09], [10.017, 1.207, 12.029], [0.617, 8.298, 5.776], [5.634, 7.336, 8.456], [5.322, 4.764, 11.31], [6.863, 6.361, 8.906], [1.307, 8.863, 12.066], [8.092, 10.269, 7.852], [0.619, 5.64, 5.912], [4.801, 7.969, 9.66], [3.835, 1.949, 5.286], [0.667, 4.243, 6.742], [4.625, 6.351, 7.63], [8.202, 0.136, 6.258], [4.425, 3.103, 7.527], [7.179, 9.641, 5.446], [0.771, 4.534, 8.34], [8.822, 2.155, 8.486], [4.677, 1.736, 8.365], [5.775, 4.289, 9.818], [8.435, 2.931, 7.119], [2.869, 9.717, 9.662], [6.537, 4.598, 12.29], [2.962, 6.205, 11.494], [3.718, 2.324, 11.34], [1.352, 7.004, 6.372], [7.817, 1.752, 6.135], [5.42, 7.312, 5.284], [9.778, 3.491, 6.419], [0.566, 9.087, 10.599], [3.579, 0.453, 5.928], [7.417, 1.824, 12.376], [2.006, 3.444, 6.309], [3.929, 8.916, 10.617], [9.753, 10.49, 5.777], [1.272, 7.04, 8.005], [2.747, 7.913, 11.496], [5.799, 8.831, 5.85], [4.921, 9.629, 11.619], [2.869, 7.014, 5.823], [2.149, 2.13, 11.815], [7.788, 0.97, 8.9], [6.238, 1.427, 8.689], [0.658, 9.84, 6.274], [8.358, 4.498, 10.058], [2.009, 0.063, 5.719], [10.44, 6.023, 10.282], [0.725, 9.852, 7.882], [8.121, 0.407, 10.352], [8.24, 9.777, 12.746], [3.978, 0.544, 7.506], [3.627, 3.347, 6.131], [9.682, 4.722, 10.921], [0.934, 1.063, 9.767], [5.976, 8.555, 7.443], [4.214, 4.76, 5.532], [7.401, 4.099, 7.642], [2.158, 5.716, 12.783], [0.581, 8.184, 13.314], [3.982, 1.81, 9.854], [6.115, 1.755, 13.381], [1.113, 5.891, 9.152], [8.465, 0.633, 11.909], [3.963, 3.888, 11.519], [1.273, 10.008, 9.415], [9.399, 4.84, 12.524], [4.566, 9.791, 5.368], [4.319, 6.324, 6.028], [0.183, 3.436, 10.81], [2.471, 5.764, 10.017], [6.844, 4.61, 22.184], [9.432, 2.857, 23.283], [4.181, 9.86, 23.275], [7.691, 4.357, 13.926], [9.434, 9.857, 23.28], [8.285, 1.111, 23.708], [5.435, 6.358, 21.7], [2.714, 6.359, 21.895], [1.598, 4.61, 22.186], [5.66, 6.999, 15.638], [3.334, 8.4, 16.547], [0.055, 1.766, 16.318], [9.431, 6.356, 23.282], [5.475, 4.613, 23.659], [6.936, 5.778, 14.874], [1.087, 4.647, 20.021], [0.225, 8.112, 23.649], [3.836, 5.867, 18.488], [6.404, 1.175, 20.052], [1.598, 8.111, 22.179], [9.614, 8.43, 19.342], [8.284, 4.61, 23.71], [1.71, 9.485, 18.162], [0.224, 4.606, 23.656], [9.067, 5.93, 18.417], [7.093, 8.515, 15.11], [2.734, 7.642, 18.348], [2.89, 0.18, 17.036], [4.31, 8.257, 19.462], [6.847, 8.105, 22.18], [1.513, 7.953, 20.088], [2.711, 2.862, 21.899], [4.076, 5.716, 15.65], [6.226, 6.84, 17.597], [1.05, 2.647, 14.544], [0.186, 2.852, 21.7], [1.316, 2.826, 19.095], [7.965, 6.356, 21.889], [5.554, 2.927, 17.504], [5.432, 2.868, 21.699], [6.848, 1.11, 22.181], [2.711, 9.861, 21.887], [0.367, 10.0, 19.49], [5.474, 1.112, 23.648], [5.313, 2.836, 19.525], [5.698, 9.822, 19.466], [8.285, 8.103, 23.708], [6.236, 4.592, 19.942], [7.96, 2.862, 21.894], [3.034, 8.114, 23.706], [1.579, 1.095, 20.122], [4.182, 2.862, 23.285], [4.48, 0.412, 18.255], [1.595, 1.11, 22.181], [10.338, 1.039, 18.268], [3.034, 1.108, 23.706], [1.216, 5.658, 15.392], [0.183, 9.861, 21.695], [5.475, 8.11, 23.652], [5.496, 6.47, 19.47], [10.123, 5.547, 16.675], [3.034, 4.613, 23.716], [4.183, 6.361, 23.285], [0.063, 6.463, 19.634], [5.434, 9.856, 21.692], [6.891, 9.883, 17.845], [1.264, 0.194, 15.612], [3.388, 3.246, 19.207], [0.19, 6.355, 21.702], [6.796, 8.058, 19.997], [0.225, 1.105, 23.654], [7.957, 9.857, 21.898], [6.375, 2.898, 14.497], [3.691, 4.091, 17.068], [4.613, 7.839, 14.064], [6.144, 0.972, 16.462], [4.04, 0.855, 15.543], [9.306, 4.326, 15.156], [2.603, 7.195, 14.743], [1.133, 6.433, 17.904], [0.616, 4.504, 13.809], [9.498, 7.497, 16.166], [0.15, 3.611, 17.471], [2.49, 1.104, 14.011], [9.247, 9.194, 14.764], [4.59, 6.2, 11.528], [2.19, 2.111, 17.276], [6.173, 0.41, 14.222], [8.104, 7.998, 17.865], [6.067, 9.083, 13.288], [2.122, 10.134, 12.532], [8.974, 0.728, 15.678]]}, "structure_after_r2SCAN": {"cell_angstrom": [10.5, 10.5, 29.0], "elements": "Si O Si O O Si Si O Si O O O O Si O Si O O O O Si O Si O O Si Si Si O O O O Si O O Si O O O Si O O O Si O Si O O O O O O O Si Si O O O O O O O Si Si Si O Si O O Si O O Hf Hf Hf Hf Hf O O O Hf Hf O Hf Hf O O O O O O Hf O O O O O O Hf Hf O Hf O O O O O O Hf O O O Hf O Hf O Hf Hf O O O O O Hf O Hf O O O O O Hf Hf O Hf Hf O O O O O O O O O Gd O Gd O O Gd O In O O Gd Gd O O O Gd In O O", "tags": "11110010100100000000010111100001010100101010001010110011000111111111001122212222211122112112121211111212111212122212112122121212122112212111212211111111111111111111", "positions_angstrom": [[7.09, 4.784, 9.072], [4.569, 1.756, 12.557], [0.586, 1.922, 11.069], [9.957, 1.224, 12.04], [0.617, 8.298, 5.776], [5.634, 7.336, 8.456], [5.27, 4.758, 11.281], [6.863, 6.361, 8.906], [1.256, 8.823, 12.004], [8.092, 10.269, 7.852], [0.619, 5.64, 5.912], [4.787, 7.963, 9.653], [3.835, 1.949, 5.286], [0.667, 4.243, 6.742], [4.625, 6.351, 7.63], [8.202, 0.136, 6.258], [4.425, 3.103, 7.527], [7.179, 9.641, 5.446], [0.771, 4.534, 8.34], [8.822, 2.155, 8.486], [4.677, 1.736, 8.365], [5.72, 4.302, 9.775], [8.435, 2.931, 7.119], [2.845, 9.694, 9.658], [6.511, 4.579, 12.221], [2.917, 6.183, 11.51], [3.66, 2.324, 11.318], [1.352, 7.004, 6.372], [7.817, 1.752, 6.135], [5.42, 7.312, 5.284], [9.778, 3.491, 6.419], [0.517, 9.01, 10.532], [3.579, 0.453, 5.928], [7.34, 1.817, 12.414], [2.006, 3.444, 6.309], [3.905, 8.898, 10.626], [9.753, 10.49, 5.777], [1.272, 7.04, 8.005], [2.71, 7.892, 11.484], [5.799, 8.831, 5.85], [4.89, 9.597, 11.643], [2.869, 7.014, 5.823], [2.083, 2.151, 11.765], [7.788, 0.97, 8.9], [6.238, 1.427, 8.689], [0.658, 9.84, 6.274], [8.32, 4.483, 10.046], [2.009, 0.063, 5.719], [10.4, 6.018, 10.261], [0.725, 9.852, 7.882], [8.092, 0.432, 10.362], [8.165, 9.793, 12.761], [3.978, 0.544, 7.506], [3.627, 3.347, 6.131], [9.638, 4.72, 10.91], [0.868, 1.031, 9.767], [5.976, 8.555, 7.443], [4.214, 4.76, 5.532], [7.401, 4.099, 7.642], [2.066, 5.688, 12.761], [0.546, 8.149, 13.261], [3.955, 1.804, 9.834], [6.013, 1.759, 13.396], [1.094, 5.893, 9.157], [8.399, 0.65, 11.932], [3.904, 3.894, 11.468], [1.248, 9.985, 9.418], [9.336, 4.849, 12.502], [4.566, 9.791, 5.368], [4.319, 6.324, 6.028], [0.113, 3.423, 10.767], [2.447, 5.761, 10.017], [6.369, 4.732, 22.128], [8.956, 2.979, 23.226], [3.706, 9.982, 23.219], [7.599, 4.338, 13.888], [8.958, 9.979, 23.224], [7.809, 1.233, 23.652], [4.96, 6.48, 21.643], [2.238, 6.481, 21.839], [1.122, 4.732, 22.13], [5.524, 6.939, 15.576], [2.865, 8.502, 16.56], [-0.182, 1.855, 16.314], [8.955, 6.478, 23.226], [5.0, 4.735, 23.603], [6.824, 5.776, 14.768], [0.641, 4.763, 20.003], [-0.25, 8.234, 23.592], [3.461, 6.008, 18.438], [5.939, 1.328, 19.983], [1.122, 8.232, 22.122], [9.222, 8.509, 19.26], [7.808, 4.732, 23.654], [1.323, 9.614, 18.189], [-0.251, 4.728, 23.6], [8.738, 6.012, 18.276], [6.99, 8.494, 15.201], [2.323, 7.765, 18.39], [2.543, 0.155, 16.993], [3.933, 8.371, 19.412], [6.371, 8.227, 22.124], [1.082, 8.043, 20.054], [2.235, 2.984, 21.842], [3.902, 5.788, 15.605], [5.921, 6.899, 17.549], [0.913, 2.699, 14.559], [-0.289, 2.974, 21.644], [0.923, 2.938, 19.138], [7.49, 6.478, 21.832], [5.038, 3.102, 17.477], [4.956, 2.99, 21.643], [6.372, 1.232, 22.124], [2.235, 9.983, 21.831], [-0.087, 10.126, 19.443], [4.998, 1.234, 23.591], [4.855, 2.998, 19.488], [5.315, 9.933, 19.44], [7.809, 8.225, 23.652], [5.806, 4.72, 19.898], [7.485, 2.984, 21.838], [2.559, 8.236, 23.649], [1.11, 1.186, 20.088], [3.706, 2.984, 23.229], [4.104, 0.464, 18.195], [1.12, 1.232, 22.125], [9.859, 1.085, 18.19], [2.559, 1.23, 23.65], [1.183, 5.577, 15.513], [-0.292, 9.983, 21.639], [5.0, 8.232, 23.595], [5.121, 6.602, 19.417], [9.906, 5.642, 16.656], [2.558, 4.735, 23.66], [3.707, 6.482, 23.228], [-0.366, 6.575, 19.599], [4.958, 9.978, 21.636], [6.528, 10.008, 17.84], [0.929, 0.161, 15.501], [2.918, 3.377, 19.171], [-0.285, 6.477, 21.645], [6.386, 8.175, 19.95], [-0.251, 1.227, 23.598], [7.482, 9.979, 21.842], [6.245, 2.946, 14.469], [3.09, 4.286, 17.006], [4.463, 7.94, 14.137], [5.758, 1.152, 16.527], [3.742, 0.879, 15.532], [9.186, 4.368, 15.122], [2.412, 7.279, 14.745], [0.798, 6.492, 17.931], [0.517, 4.559, 13.844], [9.418, 7.554, 16.076], [-0.066, 3.704, 17.451], [2.284, 1.105, 13.978], [9.29, 9.336, 14.76], [4.548, 6.192, 11.554], [1.76, 2.007, 17.305], [5.995, 0.447, 14.284], [7.778, 8.149, 17.673], [6.002, 9.113, 13.384], [2.011, 10.145, 12.41], [8.791, 0.865, 15.54]]}, "run_times": ["melt and quench of 2 cells with the learned potential PET-MAD, 64 runs (164 atoms): 2,525 to 8,018 s each on 4 vCPUs (AMD EPYC, Intel Xeon).", "r²SCAN relaxation in VASP, 128 runs (164 atoms): 1,011 to 12,956 s each on 16 vCPUs (AMD EPYC, Intel Xeon).", "HSE06 single point in VASP, 4 runs (164 atoms): 1,352 to 2,880 s each on 16 vCPUs (AMD EPYC)."]}